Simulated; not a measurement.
{"formula": "AgBi3O4Cl2", "space_group": "Amm2", "property": "Bader charges", "method": {"name": "r²SCAN, with Bader's analysis of the density", "program": "our DFT code", "known_error": "In our tests on over 100 crystals, our DFT code's and VASP's mean charges of an element differed by 0.01 e in the median, and by about 0.3 e at most, in perchlorates, where our DFT code's match a calculation with all the electrons."}, "notes": ["A Bader charge is not an oxidation state: in a salt it's usually smaller, and in an alloy it also counts how the atoms share the space.", "Our own script averages the atoms' charges, and gives any maximum of the density on a bond between two like atoms of a non-metal or metalloid to those atoms.", "The values leave out spin–orbit coupling.", "The remaining notes are on the crystal's structure and ground state.", "r²SCAN puts Cu's and Ag's filled d levels too high, so such a compound's gap is typically 0.8 to 1.5 eV too narrow, and can close.", "With spin–orbit coupling a gap in r²SCAN is usually too narrow, so it needn't be nearer the real one than the gap without."], "caution": "The crystal's structure or ground state is in some doubt; see the notes after the results.", "structure": {"cell": {"a": 5.5, "b": 5.517, "c": 12.144}, "sites": [["Ag", "2a", 0, 0, 0], ["Bi", "2a", 0, 0, 0.2879], ["Bi", "2b", 0.5, 0, 0.4754], ["Bi", "2b", 0.5, 0, 0.79], ["O", "8f", 0.2574, 0.2415, 0.379], ["Cl", "2a", 0, 0, 0.6346], ["Cl", "2b", 0.5, 0, 0.123]], "relaxed_in": "r²SCAN", "starting_structure": "a calculated one, made by putting other elements into a structure from the Materials Project or the Crystallography Open Database and relaxing it with the learned potential PET-OMat"}, "values": {"mean_charges_e": {"Ag": 0.68, "Bi": 1.89, "O": -1.22, "Cl": -0.75}, "mean_basin_volumes_Å3": {"Ag": 18.9, "Bi": 19.6, "O": 12.8, "Cl": 27.7}}, "ground_state": {"method": "r²SCAN", "program": "our DFT code", "energy_above_hull_meV_per_atom": 7, "magnetic_order": "none"}, "notes_on_the_results": {"notes": ["The remaining notes are on the crystal's structure and ground state.", "Another structure of this formula, one built by analogy with a form of LiBi₃O₄Cl₂, in space group Cmcm, lies 6 meV per atom below the crystal."]}, "run_times": {"this_property": ["Our DFT code, r²SCAN single point with Bader charges (10 atoms, 200 k-points): 33 s on 4 vCPUs (Intel Xeon)."]}}